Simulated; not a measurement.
{"formula": "Mn3CrO8", "space_group": "P6_3mc", "property": "infrared spectrum", "method": {"name": "r²SCAN+U (U = 1.7 eV on Mn and 1 eV on Cr), from the harmonic vibrations at Γ and the Born charges, with those charges from Berry phases, and with the electronic permittivity in HSE06", "program": "dft", "known_error": "In our tests of r²SCAN on 200 measured infrared and Raman lines of 41 crystals, half of the frequencies were within 1.6% and nine in ten within 7%, soft ones worst, but no intensity was compared with a measurement; none of those tests was on a magnet."}, "notes": ["In our tests HSE06's electronic permittivity was 5% below the measured one in MnO, and 7 to 25% below PBEsol+U's in four oxides.", "By symmetry, the optical modes are 12E2, seen in Raman spectra alone; 8A1 + 11E1, seen in both Raman and infrared spectra; and 3A2 + 9B1 + 3B2, seen in neither.", "Only a few kinds of bond are examined in naming a mode's motion, so it may also stretch others.", "The lines are at their harmonic, transverse frequencies. Stability away from Γ wasn't calculated. Intensities are areas, averaged over directions and for a mole of the formula as it's written. A relative one has the largest as 100, and is null where symmetry forbids the line. Brackets give the direction of the field that is absorbed. Only the main shares of the kinetic energy are given.", "The remaining notes are on the crystal's structure and ground state.", "In our tests on oxides, the gap in r²SCAN with a U missed measured ones by 0.5 eV on average, and was about as often too wide as too narrow.", "r²SCAN+U can choose the wrong magnetic order, or give one to a crystal that really has none."], "structure": {"cell": {"a": 5.674, "c": 8.724}, "sites": [["Mn", "6c", 0.168, 0.832, 0], ["Cr", "2b", "1/3", "2/3", 0.2797], ["O", "2a", 0, 0, 0.1059], ["O", "2b", "1/3", "2/3", 0.8894], ["O", "6c", 0.168, 0.832, 0.3889], ["O", "6c", 0.479, 0.521, 0.1268]], "relaxed_in": "r²SCAN+U (U = 1.7 eV on Mn and 1 eV on Cr)", "starting_structure": "a calculated one from the Materials Project"}, "values": {"infrared_active_lines": 19, "strongest_line_cm-1": 477, "its_intensity_km_per_mol": 9138, "total_intensity_km_per_mol": 16221, "highest_polar_longitudinal_frequency_cm-1": 743, "lines": [{"frequency_cm-1": 118, "symmetry": "E2", "relative_intensity": null, "raman_active": true, "kinetic_energy": "Mn 61%, O 33%"}, {"frequency_cm-1": 194, "symmetry": "A2", "relative_intensity": null, "raman_active": false, "kinetic_energy": "Mn 80%, O 20%"}, {"frequency_cm-1": 196, "symmetry": "B1", "relative_intensity": null, "raman_active": false, "kinetic_energy": "Mn 64%, O 35%"}, {"frequency_cm-1": 196, "symmetry": "E2", "relative_intensity": null, "raman_active": true, "kinetic_energy": "Cr 47%, Mn 40%"}, {"frequency_cm-1": 208, "symmetry": "B2", "relative_intensity": null, "raman_active": false, "kinetic_energy": "Mn 87%"}, {"frequency_cm-1": 225, "symmetry": "E1 (⊥ c)", "relative_intensity": 0, "raman_active": true, "kinetic_energy": "Mn 62%, O 31%"}, {"frequency_cm-1": 237, "symmetry": "E2", "relative_intensity": null, "raman_active": true, "kinetic_energy": "O 72%, Mn 18%"}, {"frequency_cm-1": 252, "symmetry": "E1 (⊥ c)", "relative_intensity": 9, "raman_active": true, "kinetic_energy": "O 67%, Mn 20%"}, {"frequency_cm-1": 292, "symmetry": "E2", "relative_intensity": null, "raman_active": true, "kinetic_energy": "Mn 61%, O 27%"}, {"frequency_cm-1": 294, "symmetry": "E1 (⊥ c)", "relative_intensity": 5, "raman_active": true, "kinetic_energy": "Mn 49%, Cr 33%, O 18%"}, {"frequency_cm-1": 319, "symmetry": "A1 (∥ c)", "relative_intensity": 16, "raman_active": true, "kinetic_energy": "Cr 70%, Mn 16%"}, {"frequency_cm-1": 330, "symmetry": "B1", "relative_intensity": null, "raman_active": false, "kinetic_energy": "Cr 76%, O 21%"}, {"frequency_cm-1": 373, "symmetry": "E1 (⊥ c)", "relative_intensity": 0, "raman_active": true, "kinetic_energy": "Mn 57%, O 29%"}, {"frequency_cm-1": 374, "symmetry": "E2", "relative_intensity": null, "raman_active": true, "kinetic_energy": "O 50%, Mn 46%"}, {"frequency_cm-1": 377, "symmetry": "B1", "relative_intensity": null, "raman_active": false, "kinetic_energy": "O 90%"}, {"frequency_cm-1": 386, "symmetry": "A1 (∥ c)", "relative_intensity": 1, "raman_active": true, "kinetic_energy": "O 88%"}, {"frequency_cm-1": 440, "symmetry": "A2", "relative_intensity": null, "raman_active": false, "kinetic_energy": "O 80%, Mn 20%", "motion": "stretches Mn–O"}, {"frequency_cm-1": 442, "symmetry": "E2", "relative_intensity": null, "raman_active": true, "kinetic_energy": "O 68%, Mn 22%"}, {"frequency_cm-1": 455, "symmetry": "E1 (⊥ c)", "relative_intensity": 0, "raman_active": true, "kinetic_energy": "O 84%", "motion": "stretches Cr–O"}, {"frequency_cm-1": 465, "symmetry": "B2", "relative_intensity": null, "raman_active": false, "kinetic_energy": "O 99%", "motion": "stretches Mn–O"}, {"frequency_cm-1": 477, "symmetry": "E1 (⊥ c)", "relative_intensity": 100, "raman_active": true, "kinetic_energy": "O 72%, Mn 21%", "motion": "stretches Mn–O"}, {"frequency_cm-1": 490, "symmetry": "A1 (∥ c)", "relative_intensity": 1, "raman_active": true, "kinetic_energy": "O 71%, Mn 25%"}, {"frequency_cm-1": 490, "symmetry": "E2", "relative_intensity": null, "raman_active": true, "kinetic_energy": "O 79%, Mn 19%", "motion": "stretches Mn–O"}, {"frequency_cm-1": 494, "symmetry": "B2", "relative_intensity": null, "raman_active": false, "kinetic_energy": "O 88%", "motion": "stretches Mn–O"}, {"frequency_cm-1": 495, "symmetry": "B1", "relative_intensity": null, "raman_active": false, "kinetic_energy": "O 60%, Mn 30%"}, {"frequency_cm-1": 497, "symmetry": "E2", "relative_intensity": null, "raman_active": true, "kinetic_energy": "O 93%", "motion": "stretches Mn–O"}, {"frequency_cm-1": 500, "symmetry": "E1 (⊥ c)", "relative_intensity": 9, "raman_active": true, "kinetic_energy": "O 93%", "motion": "stretches Mn–O"}, {"frequency_cm-1": 505, "symmetry": "A2", "relative_intensity": null, "raman_active": false, "kinetic_energy": "O 100%", "motion": "stretches Mn–O"}, {"frequency_cm-1": 507, "symmetry": "A1 (∥ c)", "relative_intensity": 20, "raman_active": true, "kinetic_energy": "O 79%, Mn 21%"}, {"frequency_cm-1": 514, "symmetry": "E2", "relative_intensity": null, "raman_active": true, "kinetic_energy": "O 97%", "motion": "stretches Mn–O"}, {"frequency_cm-1": 515, "symmetry": "B1", "relative_intensity": null, "raman_active": false, "kinetic_energy": "O 59%, Mn 41%"}, {"frequency_cm-1": 526, "symmetry": "E1 (⊥ c)", "relative_intensity": 1, "raman_active": true, "kinetic_energy": "O 88%", "motion": "stretches Mn–O"}, {"frequency_cm-1": 535, "symmetry": "A1 (∥ c)", "relative_intensity": 2, "raman_active": true, "kinetic_energy": "O 54%, Mn 37%"}, {"frequency_cm-1": 538, "symmetry": "E2", "relative_intensity": null, "raman_active": true, "kinetic_energy": "O 99%", "motion": "stretches Mn–O"}, {"frequency_cm-1": 538, "symmetry": "E1 (⊥ c)", "relative_intensity": 3, "raman_active": true, "kinetic_energy": "O 96%", "motion": "stretches Mn–O"}, {"frequency_cm-1": 571, "symmetry": "E1 (⊥ c)", "relative_intensity": 6, "raman_active": true, "kinetic_energy": "O 86%", "motion": "stretches Mn–O"}, {"frequency_cm-1": 588, "symmetry": "E2", "relative_intensity": null, "raman_active": true, "kinetic_energy": "O 67%, Mn 25%", "motion": "stretches Mn–O"}, {"frequency_cm-1": 616, "symmetry": "B1", "relative_intensity": null, "raman_active": false, "kinetic_energy": "O 90%", "motion": "stretches Cr–O"}, {"frequency_cm-1": 626, "symmetry": "E1 (⊥ c)", "relative_intensity": 1, "raman_active": true, "kinetic_energy": "O 98%", "motion": "stretches Mn–O"}, {"frequency_cm-1": 630, "symmetry": "E2", "relative_intensity": null, "raman_active": true, "kinetic_energy": "O 100%", "motion": "stretches Mn–O"}, {"frequency_cm-1": 631, "symmetry": "A1 (∥ c)", "relative_intensity": 1, "raman_active": true, "kinetic_energy": "O 86%"}, {"frequency_cm-1": 638, "symmetry": "B1", "relative_intensity": null, "raman_active": false, "kinetic_energy": "O 88%", "motion": "stretches Mn–O"}, {"frequency_cm-1": 654, "symmetry": "A1 (∥ c)", "relative_intensity": 0, "raman_active": true, "kinetic_energy": "O 75%, Mn 25%", "motion": "stretches Mn–O"}, {"frequency_cm-1": 655, "symmetry": "B1", "relative_intensity": null, "raman_active": false, "kinetic_energy": "O 70%, Mn 29%", "motion": "stretches Mn–O"}, {"frequency_cm-1": 681, "symmetry": "A1 (∥ c)", "relative_intensity": 2, "raman_active": true, "kinetic_energy": "O 96%"}, {"frequency_cm-1": 715, "symmetry": "B1", "relative_intensity": null, "raman_active": false, "kinetic_energy": "O 86%", "motion": "stretches Mn–O and Cr–O"}]}, "ground_state": {"method": "r²SCAN+U", "program": "dft", "energy_above_hull_meV_per_atom": 63, "magnetic_order": "ferromagnetic"}, "notes_on_the_results": {"notes": ["The Born charges, as means over directions and each element's atoms, are 4.53 for Mn, 5.36 for Cr and −2.37 for O. A line's dipole needn't follow from the mean Born charges, since their principal values run from 2.13 to 6.24 for Mn, from 4.52 to 7.05 for Cr and from −4.80 to −0.60 for O."]}, "run_times": {"this_property": ["r²SCAN+U finite-difference Γ-point phonons with their ground state (24 atoms, 245 k-points, spin-polarised): 26 min on 16 vCPUs (Intel Xeon).", "r²SCAN+U single point with Berry-phase polarisation, 19 runs (24 atoms, 245 k-points, spin-polarised): 28 s to 3.1 min each on 16 vCPUs, summing to 29 min.", "HSE06 single point (24 atoms, 48 k-points, spin-polarised): 3.7 min on 16 vCPUs (Intel Xeon).", "HSE06 DFPT permittivity and Born charges with their ground state (24 atoms, 48 k-points, further k-points of its own for the field's response, spin-polarised): 8.3 min on 32 vCPUs (Intel Xeon).", "Together these used 20 vCPU-hours."]}}